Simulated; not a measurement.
{"what": "The passage of one Pt atom through monolayer 1H-WSe₂ with two neighbouring empty Se columns.", "series": ["Metals through monolayer 1H-WSe₂ with two neighbouring empty Se columns (the metal changes)", "Pt through openings in monolayer 1H-WSe₂ (the opening changes)"], "method": "Plane-wave PAW DFT in our DFT code, with a smooth cutoff about 570 eV, Gaussian smearing of 0.01 eV, a dipole correction and a search for lower electronic states at each minimum and top. Structures, and every value that names no other method, are from r²SCAN+rVV10 on Γ alone, at its own lattice constant. The values of HSE06+rVV10, rev-vdW-DF2, RPBE are single points at those structures, and not their own minima or saddles. HSE06's rVV10 has our DFT code's own fitted damping. RPBE has no dispersion. Each value under energies includes the change that r²SCAN+rVV10 gave on a Γ-centred 3×3 k-mesh. The periodic cell is neutral, with one guest, and the sheet free-standing, with no substrate, metal film or field. Energies are static, with no zero-point or thermal terms, and with collinear spin and no spin–orbit coupling.", "search": "The learned potential PET-MAD-S 1.6 proposed the structures: it dropped the atom on up to ten spots of each face (or of one, where they're alike) and put it at 16 random places in the sheet, all within 3.1 Å of the defect's middle, and relaxed 14 ways through, of which 1 had its minima relaxed in DFT. The minima and tops given here were then relaxed in r²SCAN+rVV10, with every atom free and the cell fixed, the tops by a climbing elastic band. The atom was also dropped into the widest channel, and straight over the potential's best landing, in r²SCAN+rVV10 itself. The path is the lowest over all those hops, which may be joined through copies by symmetry. Hops that looked far lower than the highest weren't climbed. No path was tried on which the atom stays behind in place of one of the sheet's, so a lower route may exist.", "lab_check": "The barriers are unchecked, as we found no measured one for a metal's passage through a known opening. Against related measurements, mostly on supported sheets or bulk crystals, r²SCAN+rVV10 missed two of our marks. Taking a top under the free atom's energy plus 0.3 eV as passable, it gave 4 of 5 reported outcomes (3 of them inferred with DFT's help), but not the only one that was blocked, Au at bilayer silica. For K on graphene it gave a binding 46% (0.46 eV) stronger, and a height just over 7% lower, than those on graphite, against marks of 25% and 7%. It met our marks on 6 bond lengths in graphene's holes (1.2% off on average; 4 are EXAFS fits of N-doped carbon powders) and on adatoms' sites and magnetism (5 of 6 right, but not Co's site).", "known_errors": "The search can miss a lower path or minimum. A second one, with other random starts and twice the effort, moved 5 of 58 random cases' barriers by over 0.1 eV: one down by 0.4 eV (53%), and four up by 8 to 14%. Another learned potential led DFT to a barrier over 0.1 eV lower in 2 of 27 (by 4 to 5%), and to such a deeper minimum in 1 of 28 (by 7% of its binding). Cells about twice as large moved 10 barriers by 0.05 eV on average (1.5% of their mean, but 45% of the smallest), and their binding energies by up to 7%, though the cases that depend most on the k-mesh weren't among them. In 4 cases VASP, on the same structures, differed by up to 0.02 eV in the barrier (at most 8%) and up to 0.13 eV in the binding energy (29% of that one).", "definitions": "A minimum counts if the guest has pulled none of the sheet's atoms from its place and lies within 3.9 Å of the defect's axis, or else only where no other was found. A landing is the lowest such one that an atom dropped from that side relaxed into, which can lie within the sheet, or at which the proposed paths stopped at over 2.2 Å from the middle on that side, if the way from there has the same top. A barrier is the path's top over that landing, so it leaves out the energy to get away again afterwards. The binding energy is the free atom's and the empty sheet's, less that of the deepest minimum that counts, which needn't lie on the path. A height is over the sheet's middle plane, as that lies about the atom. The solid metal is fcc Pt.", "empty_sheet": {"cell": "W27Se50", "unstrained_lattice_constant_A": 3.299, "faces_are_alike": true, "widest_straight_channel_radius_to_the_nuclei_A": 1.65, "cell_moment_muB": {"r²SCAN+rVV10": 0.0, "HSE06+rVV10": 0.0, "rev-vdW-DF2": 0.0, "RPBE": 0.0}, "highest_filled_and_lowest_empty_level_from_the_upper_vacuum_eV": {"r²SCAN+rVV10": [-5.37, -4.51], "HSE06+rVV10": [-5.61, -4.37]}, "about": "This is the lowest form that was found from starts near the plain cut. One whose atoms have hopped to other sites could be lower.", "largest_move_as_the_opening_relaxed_A": 0.38}, "free_atom_moment_muB": {"r²SCAN+rVV10": 2.0, "HSE06+rVV10": 2.0, "rev-vdW-DF2": 2.0, "RPBE": 2.0}, "outcome": "In r²SCAN+rVV10 the opening holds the atom 3.1 eV more tightly than the perfect sheet does, so getting away costs more than passing.", "energies": {"barrier_from_above_eV": {"r²SCAN+rVV10": 0.66, "HSE06+rVV10": 0.84, "rev-vdW-DF2": 0.81, "RPBE": 1.15}, "binding_energy_eV": {"r²SCAN+rVV10": 5.78, "HSE06+rVV10": 5.65, "rev-vdW-DF2": 5.64, "RPBE": 4.55}, "top_over_the_free_atom_eV": {"r²SCAN+rVV10": -5.12, "HSE06+rVV10": -4.81, "rev-vdW-DF2": -4.82, "RPBE": -3.41}, "deepest_minimum_over_the_solid_metal_eV": {"r²SCAN+rVV10": 0.33}, "top_over_the_solid_metal_eV": {"r²SCAN+rVV10": 0.99}, "deepest_minimum_over_an_adatom_on_the_perfect_sheet_eV": {"r²SCAN+rVV10": -3.09, "HSE06+rVV10": -3.07, "rev-vdW-DF2": -2.97, "RPBE": -2.82}, "top_over_an_adatom_on_the_perfect_sheet_eV": {"r²SCAN+rVV10": -2.43, "HSE06+rVV10": -2.23, "rev-vdW-DF2": -2.16, "RPBE": -1.67}}, "agreement": {"barrier_from_above": "The 4 functionals span 0.49 eV (74% of r²SCAN+rVV10's value), and agree on the sign.", "binding_energy": "The 4 functionals span 1.23 eV (21% of r²SCAN+rVV10's value), and agree on the sign.", "top_over_the_free_atom": "The 4 functionals span 1.71 eV (33% of r²SCAN+rVV10's value), and agree on the sign."}, "rates": {"about": "log₁₀ of the passages a second of an atom at the upper landing, by Arrhenius's law with an assumed, and not calculated, attempt frequency of 10¹³ per second. It leaves out getting away on the far side, and the atom's leaving by easier ways.", "at_100_C": {"r²SCAN+rVV10": 4.1, "HSE06+rVV10": 1.7, "rev-vdW-DF2": 2.1, "RPBE": -2.5, "spread_in_decades": 6.6}, "at_400_C": {"r²SCAN+rVV10": 8.1, "HSE06+rVV10": 6.7, "rev-vdW-DF2": 6.9, "RPBE": 4.4, "spread_in_decades": 3.7}}, "landing_from_above": {"height_A": 1.91, "nearest_neighbours_A": {"W": [2.57, 2.6, 2.64]}, "guest_hirshfeld_moment_muB": 0.0, "guest_bader_charge_e": -0.53, "largest_move_of_a_sheet_atom_A": 0.19, "cell_moment_muB": {"r²SCAN+rVV10": 0.0, "HSE06+rVV10": 0.0, "rev-vdW-DF2": 0.0, "RPBE": 0.0}, "highest_filled_and_lowest_empty_level_from_the_upper_vacuum_eV": {"r²SCAN+rVV10": [-5.22, -4.46], "HSE06+rVV10": [-5.49, -4.33]}}, "top_of_the_path": {"height_A": -0.14, "nearest_neighbours_A": {"W": [2.34, 2.41, 2.42]}, "guest_hirshfeld_moment_muB": 0.0, "guest_bader_charge_e": -0.88, "sheet_bonds_opened": ["W–W from 2.75 to 3.26 Å", "W–W from 2.80 to 4.14 Å", "W–W from 2.75 to 3.58 Å"], "largest_move_of_a_sheet_atom_A": 1.06, "cell_moment_muB": {"r²SCAN+rVV10": 0.0, "HSE06+rVV10": 0.0, "rev-vdW-DF2": 0.0, "RPBE": 0.0}, "highest_filled_and_lowest_empty_level_from_the_upper_vacuum_eV": {"r²SCAN+rVV10": [-5.09, -4.85], "HSE06+rVV10": [-5.3, -4.84]}, "energy_of_bending_the_sheet_alone_eV": 3.2}, "path": {"about": "From above to below, in r²SCAN+rVV10, without the finer mesh. Energies count from the landing from above, and the images' include the smearing's entropy.", "steps": [{"minimum_eV": 0.0, "height_A": 1.91, "nearest_neighbours_A": {"W": [2.57, 2.6, 2.64]}}, {"hop": "climbed", "top_eV": 0.55, "images_height_A": [1.91, 1.64, 1.18, 0.82, 0.6], "images_eV": [0.0, 0.28, 0.55, 0.36, 0.22], "images_cell_moment_muB": [0.0, 0.0, 2.0, 0.0, 0.0]}, {"minimum_eV": 0.22, "height_A": 0.6, "nearest_neighbours_A": {"W": [2.35, 2.46, 2.49]}}, {"hop": "climbed", "top_eV": 0.58, "images_height_A": [0.6, 0.19, 0.0, -0.14, -0.6], "images_eV": [0.22, 0.56, 0.5, 0.58, 0.22], "images_cell_moment_muB": [0, 0, 0, 0, 0], "its_dips_relaxed": [{"minimum_eV": 0.5, "height_A": 0.0, "nearest_neighbours_A": {"W": [2.35, 2.38, 2.4]}}]}, {"minimum_eV": 0.22, "height_A": -0.6, "nearest_neighbours_A": {"W": [2.35, 2.46, 2.49]}}, {"hop": "a copy of another by symmetry", "top_eV": 0.55, "images_height_A": [-0.6, -0.82, -1.18, -1.64, -1.91], "images_eV": [0.22, 0.36, 0.55, 0.28, 0.0], "images_cell_moment_muB": [0.0, 0.0, 2.0, 0.0, 0.0]}, {"minimum_eV": 0.0, "height_A": -1.91, "nearest_neighbours_A": {"W": [2.57, 2.6, 2.64]}}], "crosses_this_far_from_the_axis_A": 1.3}, "structures": {"about": "Cartesian positions in Å, from r²SCAN+rVV10, of the guest and of 24 of the sheet's atoms about its way.", "cell": [[14.846, 8.572, 0.0], [-14.846, 8.572, 0.0], [0.0, 0.0, 17.0]], "empty": ["W 2.13 -0.62 0.00", "Se 3.93 -1.40 1.64", "Se 3.93 -1.40 -1.64", "Se -3.95 1.44 1.66", "Se -3.95 1.44 -1.66", "W -0.66 -0.38 0.00", "W -2.23 2.23 0.00", "Se -2.43 4.16 1.64", "Se -2.43 4.16 -1.64", "W 0.53 2.15 0.00", "Se 2.18 1.26 1.67", "Se 2.18 1.26 -1.67", "W -0.82 5.17 0.00", "Se 0.76 4.10 1.64", "Se 0.76 4.10 -1.64", "W 3.99 2.30 0.00", "W -2.34 -3.18 0.00", "Se -0.73 -4.14 1.66", "Se -0.73 -4.14 -1.66", "W 0.82 -3.04 0.00", "Se 2.39 -4.18 1.64", "W -3.93 -0.43 0.00", "Se -2.17 -1.25 1.72", "Se -2.17 -1.25 -1.72"], "landing_from_above": ["Pt -0.82 1.22 1.95", "W 2.18 -0.65 0.02", "Se 3.96 -1.40 1.66", "Se 3.94 -1.40 -1.65", "Se -4.04 1.44 1.69", "Se -3.99 1.44 -1.64", "W -0.58 -0.53 0.09", "W -2.33 2.28 0.06", "Se -2.45 4.21 1.68", "Se -2.42 4.18 -1.63", "W 0.64 2.22 0.04", "Se 2.30 1.29 1.67", "Se 2.22 1.26 -1.65", "W -0.82 5.18 0.02", "Se 0.80 4.17 1.67", "Se 0.76 4.13 -1.64", "W 4.02 2.31 -0.02", "W -2.37 -3.23 0.00", "Se -0.74 -4.17 1.66", "Se -0.73 -4.15 -1.66", "W 0.83 -3.05 0.01", "Se 2.39 -4.19 1.66", "W -3.97 -0.43 0.02", "Se -2.25 -1.35 1.73", "Se -2.18 -1.25 -1.65"], "top_of_the_path": ["Pt -0.79 0.99 -0.11", "W 2.17 -0.49 -0.03", "Se 3.90 -1.39 1.61", "Se 3.91 -1.40 -1.65", "Se -4.06 1.46 1.70", "Se -4.10 1.41 -1.71", "W -0.36 -1.34 0.32", "W -2.64 2.54 -0.05", "Se -2.48 4.32 1.67", "Se -2.49 4.33 -1.75", "W 0.94 2.57 -0.06", "Se 2.37 1.38 1.65", "Se 2.41 1.41 -1.71", "W -0.83 5.23 -0.03", "Se 0.82 4.32 1.68", "Se 0.83 4.34 -1.76", "W 4.09 2.39 -0.01", "W -2.46 -3.40 0.06", "Se -0.79 -4.34 1.72", "Se -0.83 -4.32 -1.68", "W 0.79 -3.45 -0.01", "Se 2.45 -4.29 1.68", "W -3.94 -0.42 0.03", "Se -2.35 -1.49 1.86", "Se -2.09 -1.42 -1.52"]}, "run_times": ["relaxation with r²SCAN+rVV10 in our DFT code (3 atoms): 8 s on 8 vCPUs (AMD EPYC).", "starting structures, relaxed by the learned potential PET-MAD-S 1.6 (77 atoms): 65 s on 4 vCPUs (AMD EPYC).", "r²SCAN+rVV10 relaxations in our DFT code, with searches for lower electronic states, 24 runs (77 to 78 atoms): 145 to 1,004 s each on 16 vCPUs (AMD EPYC, Intel Xeon).", "a search for resting places and paths, by the learned potential PET-MAD-S 1.6 (78 atoms): 508 s on 8 vCPUs (Intel Xeon).", "r²SCAN+rVV10 climbing elastic band in our DFT code, with a search for lower electronic states at its top, 3 runs (78 atoms): 761 to 2,747 s each on 16 vCPUs (AMD EPYC).", "single points in our DFT code, with searches for lower electronic states, by r²SCAN+rVV10, rev-vdW-DF2, RPBE, 4 runs (1 to 78 atoms): 229 to 4,949 s each on 16 vCPUs (AMD EPYC, Intel Xeon).", "HSE06+rVV10 single point in our DFT code, started from r²SCAN+rVV10's, with searches for lower electronic states, 2 runs (78 atoms): 6,068 to 6,822 s each on 16 vCPUs (AMD EPYC, Intel Xeon).", "single points in our DFT code, with searches for lower electronic states, by r²SCAN+rVV10 (77 atoms): 1,810 s on 16 vCPUs (Intel Xeon).", "HSE06+rVV10 single point in our DFT code, started from r²SCAN+rVV10's, with searches for lower electronic states, 2 runs (1 to 77 atoms): 45 to 58 s each on one H200.", "r²SCAN+rVV10 relaxation of the solid metal in our DFT code (1 atoms): 10 s on 8 vCPUs (AMD EPYC)."]}